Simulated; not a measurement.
{"formula": "NaCa2GaF8", "space_group": "Cmmm", "property": "Bader charges", "method": {"name": "r²SCAN, with Bader's analysis of the density", "program": "our DFT code", "known_error": "In our tests on over 100 crystals, our DFT code's and VASP's mean charges of an element differed by 0.01 e in the median, and by about 0.3 e at most, in perchlorates, where our DFT code's match a calculation with all the electrons."}, "notes": ["A Bader charge is not an oxidation state: in a salt it's usually smaller, and in an alloy it also counts how the atoms share the space.", "Our own script averages the atoms' charges, and gives any maximum of the density on a bond between two like atoms of a non-metal or metalloid to those atoms.", "The remaining notes are on the crystal's structure and ground state.", "The gap of a halide in r²SCAN is typically 25 to 35% too narrow, by our tests."], "values": {"mean_charges_e": {"Na": 0.91, "Ca": 1.69, "Ga": 2.21, "F": -0.81}, "mean_basin_volumes_Å3": {"Na": 8.7, "Ca": 11.9, "Ga": 6.5, "F": 16.3}}, "structure": {"cell": {"a": 6.955, "b": 7.047, "c": 6.918}, "sites": [["Na", "2a", 0, 0, 0], ["Ca", "4l", 0, 0.5, 0.2512], ["Ga", "2d", 0, 0, 0.5], ["F", "4g", 0.3074, 0, 0], ["F", "4h", 0.2775, 0, 0.5], ["F", "8n", 0, 0.183, 0.3002]], "relaxed_in": "r²SCAN", "starting_structure": "a calculated one from the Alexandria database"}, "ground_state": {"method": "r²SCAN", "program": "our DFT code", "energy_above_hull_meV_per_atom": 47, "magnetic_order": "none"}, "run_times": {"this_property": ["Our DFT code, r²SCAN single point with Bader charges (12 atoms, 216 k-points): 22 s on 4 vCPUs (Intel Xeon)."]}}